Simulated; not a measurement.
{"formula": "K4PuO4", "space_group": "P-1", "property": "band gap", "method": {"name": "HSE06, without phonons or spin–orbit coupling", "program": "dft", "known_error": "In our tests HSE06 left no gap in two magnets that are measured to have one of about 1 eV or more."}, "notes": ["The calculation keeps the crystal's symmetry, so it could miss a gap that needs orbitals or charges to order, or atoms to pair.", "The remaining notes are on the crystal's structure and ground state.", "A partly filled 5f shell has several states in r²SCAN, and a calculation can end in one that is up to 0.1 eV per atom above the lowest, with another gap and another ranking of the magnetic orders. An order of the 5f electrons can distort a crystal far more here than it really does: in our tests it strained a cubic one by 3.5%.", "r²SCAN puts the filled 5f levels of plutonium too high and the empty ones too low, so the real gap may be much wider than r²SCAN's, as it was by 1.5 to 2 eV in our tests of three dioxides.", "r²SCAN+rVV10 can choose the wrong magnetic order, or give one to a crystal that really has none."], "caution": "The crystal's structure or ground state is in some doubt; see the notes after the results.", "values": {"band_gap_eV": 0.0}, "structure": {"cell": {"a": 3.553, "b": 6.442, "c": 10.474, "alpha": 101.45, "beta": 98.15, "gamma": 105.99}, "sites": [["K", "2i", 0.2798, 0.8275, 0.6794], ["K", "2i", 0.3601, 0.5937, 0.1511], ["Pu", "1a", 0, 0, 0], ["O", "2i", 0.0325, 0.9211, 0.172], ["O", "2i", 0.3525, 0.7647, 0.9285]], "relaxed_in": "r²SCAN+rVV10", "starting_structure": "a calculated one from the Alexandria database"}, "ground_state": {"method": "r²SCAN+rVV10", "program": "dft", "energy_above_hull_meV_per_atom": 26, "band_gap_eV": 0.09, "magnetic_order": "antiferromagnetic"}, "notes_on_the_results": {"notes": ["The bands touch, cross or nearly do, so any gap is under 0.05 eV.", "The band edges aren't followed once the gap has closed, so how far the bands overlap or have crossed is unknown.", "The remaining notes are on the crystal's structure and ground state.", "The crystal's relaxation began in space group C2/m with 9 atoms in the primitive cell, and didn't keep that symmetry.", "The ground state's moments on plutonium are the spins alone, without the orbital moments that spin–orbit coupling brings. The real moments on plutonium, and their order, may be quite different, or they may vanish.", "Against the structure on which the magnetic orders were first compared, the lowest one's relaxation strains the crystal by up to 18.5% and shifts atoms by up to 0.73 Å."]}, "run_times": {"this_property": ["HSE06 single point with band energies, 2 runs (18 atoms, 18 k-points, bands at 6 k-points, spin-polarised): 11 to 12 min each on 16 vCPUs (Intel Xeon).", "PBEsol+U single point, 3 runs (18 atoms, 8 k-points, spin-polarised): 6 to 24 s each on 4 vCPUs (AMD EPYC), summing to 47 s.", "PBEsol+U single point, 2 runs (18 atoms, 8 k-points, spin-polarised): 62 to 65 s each on 16 vCPUs (Intel Xeon).", "PBEsol+U search for the lowest filling of the orbitals (18 atoms, 8 k-points, spin-polarised, light settings): 86 s on 4 vCPUs (AMD EPYC).", "Together these used 6.9 vCPU-hours."]}}